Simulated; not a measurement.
{"formula": "Y8InSn5", "space_group": "I-4", "property": "plasma frequency and Fermi velocity", "method": {"name": "r²SCAN", "program": "The DFT code and BoltzTraP2 26.3.1", "known_error": "In our tests on 28 metals, its plasma frequencies missed the measured ones by 13% in the median and were mostly too high, most of all in the magnets Fe and FeSn, at 1.7 and 2.6 times the measured."}, "notes": ["BoltzTraP2 interpolated the bands from 75 irreducible k-points. The sums over the Fermi surface are at 300 K, without spin–orbit coupling. The plasma frequency is Drude's, unscreened. All electrons are taken to have one mean free path λ, which isn't calculated. Correlations that make electrons heavier are left out."], "structure": {"cell": {"a": 9.305, "c": 9.311}, "sites": [["Y", "8g", 0.0696, 0.321, 0.9459], ["Y", "8g", 0.0708, 0.1807, 0.3057], ["In", "2a", 0, 0, 0], ["Sn", "2c", 0, 0.5, 0.25], ["Sn", "8g", 0.1255, 0.2498, 0.6257]], "relaxed_in": "r²SCAN", "starting_structure": "a calculated one from the Alexandria database"}, "values": {"plasma_frequency_eV": 1.71, "rms_fermi_velocity_1e5_m_per_s": 2.26, "resistivity_times_mean_free_path_1e-16_ohm_m2": 50.5, "lowest_plasma_frequency_eV": 1.59, "highest_plasma_frequency_eV": 1.77, "resistivity_times_mean_free_path_along_best_axis_1e-16_ohm_m2": 49.1, "resistivity_times_mean_free_path_along_worst_axis_1e-16_ohm_m2": 53.7}, "ground_state": {"method": "r²SCAN", "program": "dft", "energy_above_hull_meV_per_atom": 39, "magnetic_order": "none"}, "notes_on_the_results": {"notes": ["The plasma frequency is 1.77 eV in the ab plane and 1.59 along c, with a root mean square of 1.71. On their own k-mesh, these sums have 0.63 states per eV and atom at the Fermi level.", "The resistivity times λ is 49.1 × 10⁻¹⁶ Ω m² in the ab plane and 53.7 along c, with a harmonic mean of 50.5."]}, "run_times": {"this_property": ["r²SCAN single point with band energies, 3 runs (14 atoms, 108 k-points): from 9 s (bands at 32 k-points) to 63 s (bands at 320 k-points) on 16 vCPUs (AMD EPYC), summing to 85 s.", "BoltzTraP2, band interpolation and Boltzmann transport, 2 runs (14 atoms, 5 bands): 2 s (75 irreducible k-points) and 3 s (32 irreducible k-points) on 4 vCPUs (Intel Xeon).", "Together these used 23 vCPU-minutes."]}}